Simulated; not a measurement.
{"formula": "Ag2SnTe2Se", "space_group": "Cmc2_1", "property": "surface energy and band edges", "of": {"face": "(2 0 1)", "terminations": ["Ag, with Te at 0.48 Å and Sn at 1.57 Å beneath it as cut", "Te, with Ag at 0.72 Å and Se at 1.58 Å beneath it as cut"]}, "method": {"name": "r²SCAN+rVV10 on a slab", "program": "dft"}, "notes": ["The cut isn't flat, but goes round some atoms.", "The cut breaks 8.0 Ag–Te (2.75 to 2.79 Å) and 1.3 Sn–Se (2.67 Å) bonds per nm², for the two new faces together.", "The slab's two sides differ, so its energy and stress are their means, and any pair of numbers is in the order of the terminations.", "The slab is bare and stoichiometric. A learned potential (PET-OMat) chose its cut.", "The values leave out spin–orbit coupling.", "The remaining notes are on the crystal's structure and ground state.", "The ground state's two gaps alone don't show whether spin–orbit coupling has inverted the bands.", "r²SCAN+rVV10 puts Cu's and Ag's filled d levels too high, so such a compound's gap is typically 0.6 to 1.1 eV too narrow, and can close."], "caution": "Some of these results are doubtful; see the notes after them.", "structure": {"cell": {"a": 13.449, "b": 7.629, "c": 7.246}, "sites": [["Ag", "8b", 0.1559, 0.1683, 0], ["Sn", "4a", 0, 0.3402, 0.494], ["Te", "8b", 0.1681, 0.1746, 0.379], ["Se", "4a", 0, 0.3385, 0.8631]], "relaxed_in": "r²SCAN+rVV10", "starting_structure": "a calculated one from the Alexandria database", "slab": {"atoms": 60, "thickness_A": 24.6, "surface_cell": {"a": 7.63, "b": 10.6, "gamma": 68.9}}}, "values": {"mean_surface_energy_J_per_m2": null, "ionisation_energy_eV": null, "electron_affinity_eV": null}, "ground_state": {"method": "r²SCAN+rVV10", "program": "dft", "energy_above_hull_meV_per_atom": 58, "magnetic_order": "none"}, "notes_on_the_results": {"notes": ["As cut, the slab seems to have an electric field inside, from a polar cut or from charge that passes between its sides, and it wasn't relaxed. Another termination of this face needn't have one. Such a field tilts a slab's levels, and makes its energy depend on its thickness. So its figures are unreliable, and none is given as a value."], "on_the_method": {"known_error": "None applies, since it gives no value."}}, "run_times": {"this_property": ["The learned potential PET-OMat, first guess at the structure, which DFT may not use (12 atoms): 8 s on 4 vCPUs (AMD EPYC).", "The learned potential PET-OMat, screening and relaxations of candidate slabs, 4 runs (at most 128 atoms): from 44 s (1 face) to 6.0 min (12 faces) on 16 vCPUs, summing to 9.2 min.", "r²SCAN+rVV10 relaxation in a fixed cell (24 atoms, 12 k-points, cell with vacuum, 6 steps): 91 s on 4 vCPUs (AMD EPYC 9R45).", "r²SCAN+rVV10 relaxation in a fixed cell (36 atoms, 12 k-points, cell with vacuum, 4 steps): 5 s on one H100 GPU.", "r²SCAN+rVV10 single point, 8 runs: from 24 s (12 atoms, 80 k-points) to 4.5 min (12 atoms, 672 k-points) on 4 vCPUs, summing to 14 min.", "r²SCAN+rVV10 single point, 2 runs (cell with vacuum): 2.3 min (36 atoms, 64 k-points) and 4.6 min (60 atoms, 48 k-points) on 16 vCPUs (AMD EPYC).", "r²SCAN+rVV10 single point (60 atoms, 12 k-points, cell with vacuum): 6 s on one H100 GPU.", "r²SCAN+rVV10 single point with band energies, 2 runs: 38 s (12 atoms, 64 k-points, bands at 1 k-point) and 2.9 min (36 atoms, 16 k-points, bands at 16 k-points, cell with vacuum) on 4 vCPUs (Intel Xeon).", "HSE06 single point with band energies (12 atoms, 48 k-points, bands at 2 k-points): 45 s on 16 vCPUs (Intel Xeon).", "HSE06 single point (12 atoms, 48 k-points): 9.0 min on 16 vCPUs (AMD EPYC 7R43).", "HSE06 single point with band energies (12 atoms, 48 k-points, bands at 4 k-points): 3.1 min on 16 vCPUs (AMD EPYC).", "r²SCAN+rVV10 single point with band energies (12 atoms, 48 k-points, bands at 1 k-point): 23 s on 4 vCPUs (Intel Xeon).", "r²SCAN+rVV10 single point with band energies, 2 runs (36 atoms, 16 k-points, bands at 16 k-points, cell with vacuum): 76 to 90 s each on 16 vCPUs (Intel Xeon).", "r²SCAN+rVV10 single point, 2 runs: 36 s (24 atoms, 9 k-points, cell with vacuum) and 46 s (12 atoms, 96 k-points) on 4 vCPUs (Intel Xeon).", "r²SCAN+rVV10 single point, 7 runs (cell with vacuum): from 9 s (24 atoms, 9 k-points) to 6.0 min (60 atoms, 48 k-points) on 16 vCPUs (Intel Xeon), summing to 9.8 min.", "HSE06 single point, 2 runs (24 atoms, 9 k-points, cell with vacuum): 82 s to 2.8 min each on 16 vCPUs (Intel Xeon).", "r²SCAN+rVV10 relaxation in a fixed cell, 4 runs (12 k-points, cell with vacuum): from 49 s (24 atoms, 7 steps) to 1.7 min (36 atoms, 10 steps) on 16 vCPUs (Intel Xeon), summing to 5.1 min.", "Together these used 15 vCPU-hours and 11 s of an H100.", "These runs were for 6 cuts of its faces together."]}}